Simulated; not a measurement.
{"subject": "Segregation of Al to the coincidence interface of Ir(111) with N-terminated wurtzite AlN(000-1)", "series": ["Guests at the coincidence interface of Ir(111) with N-terminated wurtzite AlN(000-1), in which the guest changes", "Al at the interfaces of Ir (fcc), in which the other material or the faces that meet changes"], "method": "Plane-wave PAW r²SCAN, at a cutoff of 570 eV, with no spin–orbit coupling, zero-point energy or entropy. The periodic cell has 141 sites and one guest for every 0.77 nm² of the interface, 9.4 Å from its images. Its size is fixed, and its second interface, whose atoms are held, is 13.2 Å away across the Ir. The learned potential PET-MAD proposed forms at the interface from 18 starts. r²SCAN relaxed 5 of those forms, mostly the likeliest to be lowest. The perfect crystal, in a cell of 108 sites, was searched likewise. The starts had the guest both on sites and in holes, and an atom that it replaces goes to the perfect crystal. A guest beside a vacancy wasn't tried, and a large one may lie lower there. Nor was it tried on the sites of the AlN or inside that, where it may lie lower. Relaxations ran to 0.015 eV/Å, looser than the program's default, on 6 k-points with a Gaussian smearing of 0.25 eV. Each energy is a single point on 31 k-points, at a smearing of 0.15 eV, with a search for lower electronic states, extrapolated to no smearing. In those the program solves a few k-points and interpolates to the rest, which isn't its default, and the search's trials take a coarser mesh. The other cells' meshes are about as dense. The other methods are such single points on r²SCAN's lowest structures, scaled to their own volume of Ir: PBEsol (480 eV, lengths × 0.9959) and RPBE (480 eV, lengths × 1.011). Neighbours are an element's atoms up to 1.25 times as far as its nearest. A segregation energy is a form's energy less that of the guest's lowest form in the perfect crystal, so a negative one means that the interface binds it. Whether the guest would dissolve or precipitate isn't tested.", "known_errors": "In our tests on 6 cases at interfaces, twice the area moved the lowest segregation energy by 0.04 eV on average (8% of the mean size, and at most 0.11 eV), and the change in the work of separation by 0.07 eV on average (8% of the mean size, and at most 0.18 eV). Harder searches on other potentials found a form over 0.05 eV lower, in the bulk or at the interface, in none of 20 random cases, and on the faces in 4 of 20. None of those tests had a compound wire or SiO2. ", "lab_check": "Too few measurements could be compared to pass or fail our segregation energies at interfaces. Against the only one, a loosely measured enthalpy at Al's interface with Al₂O₃, r²SCAN bound the guest too weakly, by 57% of the measured size.", "clean_interface": {"method": "r²SCAN", "surface_cells_of_wire_and_partner": [4, 3], "angle_between_their_shortest_lattice_vectors_deg": 30.0, "wire_strain_percent": 0, "partner_principal_strains_percent": [1.0, 1.0], "wire_thickness_A": 13.2, "partner_thickness_A": 10.2, "wire_atoms_in_a_full_layer": 12, "wire_atoms_added_at_the_interface": -3, "wires_outer_layers": [{"atoms": 9, "spacing_from_the_partners_first_layer_A": 2.0}], "pairs_across_the_interface": {"Ir-Al": {"shortest_A": 3.0, "within_3.14_A": {"pairs_per_nm2": 23.4, "mean_A": 3.01}}, "Ir-N": {"shortest_A": 2.09, "within_2.54_A": {"pairs_per_nm2": 11.7, "mean_A": 2.09}}}, "work_of_parting_one_layer_within_the_wire_J_m2": 5.05, "found_by": "learned potentials' searches over translations and the number of the wire's atoms, with the lowest forms relaxed in r²SCAN. The orientation and termination were chosen, and the interface was kept sharp."}, "in_the_perfect_crystal": [{"form": "in place of Ir", "r²SCAN": {"site_without_the_guest": {"neighbours": "12 Ir at a mean 2.72 Å", "Voronoi_volume_A3": 14.2}, "guest_to_neighbours_A": {"Ir": [2.71, 2.71, 2.71, 2.71, 2.71, 2.71, 2.71, 2.71, 2.71, 2.71, 2.71, 2.71]}, "guest_Voronoi_volume_A3": 14.1, "largest_move_of_the_host_A": 0.01, "guest_Bader_charge_e": 2.32}}], "at_the_interface": [{"form": "in place of Ir, 1.0 Å from the plane (the roomiest site)", "such_places_per_nm2": 11.72, "r²SCAN": {"site_without_the_guest": {"neighbours": "1 N at a mean 2.09 Å and 7 Ir at a mean 2.71 Å", "Voronoi_volume_A3": 15.9}, "guest_to_neighbours_A": {"N": [1.9], "Ir": [2.5, 2.7, 2.71, 2.74, 2.91, 2.98, 3.04]}, "guest_Voronoi_volume_A3": 16.2, "largest_move_of_the_host_A": 0.07, "guest_Bader_charge_e": 2.22, "segregation_energy_eV": -0.7}}, {"form": "interstitial, 1.2 Å from the plane", "such_places_per_nm2": 3.91, "r²SCAN": {"nearest_site_of_the_clean_cell_A": 2.47, "guest_to_neighbours_A": {"Ir": [2.49, 2.49, 2.49, 2.54, 2.55, 2.55, 2.98, 2.98, 2.98], "Al": [2.84], "N": [2.93, 2.93, 2.93]}, "guest_Voronoi_volume_A3": 14.0, "largest_move_of_the_host_A": 0.17, "guest_Bader_charge_e": 2.25, "segregation_energy_eV": -0.31}}, {"form": "in place of Ir, 3.1 Å from the plane", "such_places_per_nm2": 11.72, "r²SCAN": {"site_without_the_guest": {"neighbours": "11 Ir at a mean 2.71 Å", "Voronoi_volume_A3": 15.0}, "guest_to_neighbours_A": {"Ir": [2.47, 2.64, 2.64, 2.66, 2.71, 2.76, 2.78, 2.78, 2.79, 2.79, 2.81]}, "guest_Voronoi_volume_A3": 15.0, "largest_move_of_the_host_A": 0.07, "guest_Bader_charge_e": 2.28, "segregation_energy_eV": -0.11}}, {"form": "on a site of Ir, whose atom it has pushed into a hole, 1.0 Å from the plane", "such_places_per_nm2": 11.72, "r²SCAN": {"site_without_the_guest": {"neighbours": "1 N at a mean 2.09 Å and 7 Ir at a mean 2.71 Å", "Voronoi_volume_A3": 15.9}, "guest_to_neighbours_A": {"N": [1.92], "Ir": [2.55, 2.67, 2.69, 2.74, 2.83, 2.91, 2.99]}, "guest_Voronoi_volume_A3": 15.9, "largest_move_of_the_host_but_for_the_pushed_atom_A": 0.18, "guest_Bader_charge_e": 2.22, "segregation_energy_eV": 0.09}}, {"form": "in place of Ir, 3.1 Å from the plane (the tightest site)", "such_places_per_nm2": 3.91, "r²SCAN": {"site_without_the_guest": {"neighbours": "12 Ir at a mean 2.71 Å", "Voronoi_volume_A3": 14.0}, "guest_to_neighbours_A": {"Ir": [2.63, 2.63, 2.63, 2.68, 2.68, 2.68, 2.74, 2.74, 2.74, 2.75, 2.75, 2.75]}, "guest_Voronoi_volume_A3": 13.9, "largest_move_of_the_host_A": 0.04, "guest_Bader_charge_e": 2.33, "segregation_energy_eV": 0.31}}], "lowest_form": {"segregation_energy_eV": {"r²SCAN": -0.7, "PBEsol": -0.78, "RPBE": -0.68}, "agreement": "The methods agree on the sign. In r²SCAN, PBEsol and RPBE the interface binds the guest. They span 0.10 eV, or 13% of the largest."}, "structure": {"about": "The lowest form at the interface, relaxed in r²SCAN, in Å, from the guest outwards. The interface is normal to z.", "cell": [[8.156, 4.709, 0.0], [-8.156, 4.709, 0.0], [0.0, 0.0, 23.453]], "atoms": "Al 0.00 0.00 0.00; N 0.39 -0.04 1.86; Ir 0.83 0.81 -2.22; Ir 0.68 2.61 -0.09; Ir 0.68 -2.63 -0.08; Ir -0.55 -1.56 -2.18; Ir -1.99 2.13 -0.11; Al -0.49 1.54 2.45; Ir -2.03 -2.18 -0.10; Al -0.50 -1.59 2.47; Ir -1.91 0.75 -2.25; Al 2.22 -0.03 2.37; N -2.29 1.56 1.88; N -2.29 -1.61 1.89; Ir 2.13 -1.56 -2.20; N 0.41 3.09 1.92; N 0.40 -3.14 1.92; Ir -0.58 3.14 -2.23; Al -3.23 -0.03 2.35; N 3.13 1.58 1.92; Ir 3.41 2.11 -0.08; N 3.14 -1.63 1.92; Ir 3.42 -2.15 -0.09; Ir 3.53 0.76 -2.23; Ir -3.28 -1.56 -2.23; Ir 2.18 3.12 -2.19; Al 2.21 3.12 2.48; Ir 0.82 -0.78 -4.43; Al 2.20 -3.17 2.45; Ir 0.82 -3.97 -2.23; N -0.51 1.54 4.34; N -0.51 -1.59 4.36; Ir -0.54 1.57 -4.46; N 2.21 -0.02 4.30; Ir -1.90 -0.79 -4.45; Al 0.40 -0.02 4.92; Ir 5.15 0.00 -0.09; Ir -4.60 0.81 -2.23; Ir 2.19 1.57 -4.47; N -3.23 -0.02 4.29; N -5.08 -0.03 1.91; Ir -0.54 -3.14 -4.44; Ir 4.88 -1.57 -2.20; Al -2.32 1.53 4.91; Al -2.33 -1.59 4.91; Ir -5.69 -0.01 -0.09; Al 4.93 1.55 2.45; Ir -3.25 1.57 -4.45; Ir 3.53 -0.78 -4.45; Al 4.94 -1.61 2.47; N 2.20 3.12 4.37; N 2.20 -3.16 4.35; Al 0.38 3.12 4.91; Ir 2.18 -3.14 -4.44; Al 0.39 -3.17 4.91; Ir 0.83 3.92 -4.45; Al 3.12 1.54 4.92; Al 3.11 -1.59 4.91; N 5.79 -0.03 1.90; Ir -4.61 -0.79 -4.45; Ir -0.55 0.00 -6.66; Ir 6.28 0.79 -2.23; N 4.93 1.55 4.35; N 4.93 -1.60 4.36; Ir 4.90 1.56 -4.44; N 0.39 -0.01 6.82; Ir 2.18 -0.01 -6.69; Al -5.04 -0.02 4.91; Ir 0.83 -2.35 -6.66; Ir 0.82 2.33 -6.67; Ir -1.89 2.36 -6.67; Ir -1.89 -2.38 -6.66; N -2.33 1.54 6.81; N -2.34 -1.59 6.81; Ir -3.25 -0.01 -6.69; N 0.38 3.12 6.81; N 0.39 -3.16 6.81; Al -0.52 -1.59 7.38; Al -0.52 1.55 7.41; Al 5.83 -0.02 4.91; N 3.11 1.55 6.82; N 3.10 -1.59 6.81; Al 2.20 -0.02 7.39; Ir 6.26 -0.79 -4.46; Ir 3.55 2.35 -6.65; Ir 3.55 -2.38 -6.65; Al 7.64 -0.03 2.36; Al -3.24 -0.02 7.39; Ir 4.89 0.00 -6.66; Al 2.20 3.12 7.37; Al 2.20 -3.16 7.41; N -5.05 -0.01 6.81; N 7.64 -0.02 4.30; Ir -5.99 0.00 -6.66; Ir 0.81 0.77 -8.89; N 5.82 -0.01 6.81; Al 4.92 -1.59 7.38; Ir -0.53 -1.58 -8.87; Al 4.92 1.55 7.41; Ir -1.89 0.79 -8.88; Ir 2.19 -1.59 -8.88; N -0.53 -1.58 9.26; Ir -0.52 3.12 -8.89; N -0.53 1.56 9.36; N 2.19 -0.01 9.27; Ir -3.24 -1.59 -8.88; Ir 3.54 0.79 -8.89; Ir 2.19 3.13 -8.87; Ir 0.82 -3.92 -8.89; N -3.25 -0.01 9.27; Al 0.39 -0.04 9.91; N 2.19 3.13 9.26; Ir -4.62 0.77 -8.89; N 2.19 -3.15 9.36; Ir 7.62 0.00 -6.68; Ir 4.90 -1.58 -8.87; Al -2.33 -1.55 9.91; Al -2.38 1.56 9.91; Al 0.34 -3.15 9.91; Al 0.39 3.15 9.91; Al 3.06 1.56 9.91; Al 3.11 -1.55 9.91; N 4.91 -1.58 9.26; Al 7.63 -0.02 7.39; N 4.91 1.56 9.36; Ir 6.25 0.77 -8.89; Al -5.05 -0.04 9.91; Ir 0.82 -0.78 -11.09; Ir -0.53 1.56 -11.10; Ir -1.90 -0.81 -11.09; Ir 2.21 1.56 -11.09; Al 5.83 -0.04 9.91; Ir -0.51 -3.15 -11.09; Ir -3.23 1.56 -11.09; Ir 3.54 -0.81 -11.09; Ir 2.19 -3.15 -11.10; Ir 0.82 3.90 -11.09; N 7.63 -0.01 9.27; Ir -4.62 -0.78 -11.09; Ir 4.91 1.56 -11.10; Ir 6.26 -0.78 -11.09"}, "run_times": ["relaxations with the learned potential PET-MAD, which propose the guest's sites, 2 runs (108 to 141 atoms): 101 to 222 s each on 16 vCPUs (AMD EPYC, Intel Xeon).", "r²SCAN relaxation, 10 runs (108 to 142 atoms): 135 to 668 s each on 8 vCPUs (AMD EPYC, AMD EPYC 9755, Intel Xeon).", "r²SCAN single point, with a search for lower electronic states, in the DFT code, 8 runs (108 to 142 atoms): 302 to 1,561 s each on 16 vCPUs (AMD EPYC, Intel Xeon).", "PBEsol stresses of the perfect crystal, for its lattice, in the DFT code (1 atoms): 5 s on 16 vCPUs (AMD EPYC).", "PBEsol single point, with a search for lower electronic states, in the DFT code, 3 runs (108 to 141 atoms): 104 to 329 s each on 16 vCPUs (AMD EPYC, Intel Xeon).", "PBEsol single point, with a search for lower electronic states, in the DFT code (108 atoms): 21 s on one H200.", "RPBE stresses of the perfect crystal, for its lattice, in the DFT code (1 atoms): 5 s on 16 vCPUs (AMD EPYC).", "RPBE single point, with a search for lower electronic states, in the DFT code, 3 runs (108 to 141 atoms): 145 to 407 s each on 16 vCPUs (AMD EPYC, Intel Xeon).", "RPBE single point, with a search for lower electronic states, in the DFT code (108 atoms): 22 s on one H200."]}